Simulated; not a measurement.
{"formula": "InGaP2", "space_group": "I-42d", "property": "point defect", "of": {"defect": "Si on Ga's site"}, "method": {"name": "DD-RSH-CAM supercell at one k-point, with the atoms held where r²SCAN left them after a search in PBEsol, and corrected for its size", "program": "VASP 6.6.1, with our DFT code for the band gap and the permittivities, and pydefect 0.10.1 for the correction", "known_error": "Seventeen donors' levels were 0.19 eV from measured ones on average, but the six deeper than 0.1 eV were 0.4 off and the worst 1.7."}, "notes": ["Charges from +1 to −1 were calculated, in a supercell of 48 atoms whose images lie 10.6 Å apart. There, at one mean-value k-point, away from Γ, VASP relaxed eight defect structures with PBEsol, and then, with r²SCAN, the best at each charge that the defect held. A relaxation stops, often at its first step in the second functional, once it is predicted to gain under 4 meV more in the first or 8 meV in the second, and that gain is counted. One that runs out of steps may have up to 50 meV left. The size correction (after Kumagai and Oba) uses a static permittivity of 12.1 to 12.2 by axis.", "Only the nearest neighbours are listed, so longer bonds may be left out.", "A shallow level's depth isn't the hybrid's own, since the model takes its mass and permittivity from the study in r²SCAN.", "The remaining notes are on the crystal's structure and ground state.", "The gap in r²SCAN is typically 20 to 30% too narrow, by our tests."], "caution": "The crystal's structure or ground state is in some doubt; see the notes after the results.", "structure": {"cell": {"a": 5.69, "c": 11.279}, "sites": [["In", "4a", 0, 0, 0], ["Ga", "4b", 0, 0, 0.5], ["P", "8d", 0.2771, 0.25, 0.125]], "relaxed_in": "r²SCAN", "starting_structure": "a calculated one from the Alexandria database"}, "values": {"host_band_gap_eV": 2.03, "stable_charges": [1, 0], "transition_levels": [{"charges": "+1/0", "above_valence_band_eV": 2.02, "below_conduction_band_eV": 0.01, "kind": "shallow donor"}]}, "ground_state": {"method": "r²SCAN", "program": "our DFT code", "energy_above_hull_meV_per_atom": 12, "magnetic_order": "none"}, "notes_on_the_results": {"notes": ["VASP then ran DD-RSH-CAM on two of the defect's structures and on the perfect cell, with the atoms held. Those are the states that were stable in r²SCAN or might become so, and the hybrid hasn't tested any other charge. The valence-band top is the perfect cell's highest level, moved by r²SCAN's step from its k-point to the true top, and the gap of 2.0 eV is DD-RSH-CAM's by our DFT code. DD-RSH-CAM's share of exact exchange falls from 100% at short range to 10% at long range, which is the inverse of the crystal's electronic permittivity, and is half way between at 0.4 Å.", "As the Fermi level rises through the gap, the defect's charge goes from +1 to 0. (+1/0) is shallow: no deeper state of its electron was found, and a hydrogen-like model with a calculated band mass of 0.12 free-electron masses binds it by roughly 0.011 eV. No negative state was found to be stable in the gap.", "Counting from the valence-band top, the study from r²SCAN's energies, in HSE06's gap of 2.0 eV, has (+1/0) shallow, about 0.011 eV from the conduction-band bottom by a hydrogen-like model.", "At a charge of +1, it has 4 P at 2.28 Å, where Ga had 4 P at 2.37 Å.", "The remaining notes are on the crystal's structure and ground state.", "Learned potentials relaxed some other structures of this formula and put them higher, and DFT didn't calculate them, so one may still be lower."]}, "run_times": {"this_property": ["Our DFT code, r²SCAN DFPT permittivity and Born charges with their ground state (8 atoms, 75 k-points, 8×8×8 k-mesh for the density and further k-points of its own for the field's response): 63 s on 4 vCPUs (AMD EPYC).", "Our DFT code, RPA@r²SCAN dielectric matrix at one q-point with its ground state (8 atoms, 4 k-points, 762 empty bands, 150 eV screening cutoff): 12 s on 16 vCPUs (AMD EPYC).", "Our DFT code, DD-RSH-CAM single point (8 atoms, 75 k-points): 27 s on 16 vCPUs (AMD EPYC).", "Our DFT code, DD-RSH-CAM's screened stand-in single point with band energies (8 atoms, 75 k-points, bands at 3 k-points): 58 s on 16 vCPUs (AMD EPYC).", "Our DFT code, r²SCAN single point (8 atoms, 75 k-points): 7 s on 4 vCPUs (AMD EPYC).", "Our DFT code, HSE06 single point with band energies (8 atoms, 75 k-points, bands at 3 k-points): 41 s on 16 vCPUs (Intel Xeon).", "Our DFT code, r²SCAN single point with band energies (8 atoms, 5×5×5 k-mesh, bands at 4 k-points): 5 s on 4 vCPUs (AMD EPYC).", "Our DFT code, r²SCAN DFPT Γ-point phonons, permittivity and Born charges with their ground state (8 atoms, 75 k-points, 8×8×8 k-mesh for the density and further k-points of its own for the field's response): 34 s on 16 vCPUs (AMD EPYC).", "pydefect, finite-size charge corrections, 12 runs: 2 to 3 s each on 4 vCPUs, summing to 25 s.", "Its runs, timed or not, include those on the perfect crystal, and the semilocal search for the defect's structures."]}}